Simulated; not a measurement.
{"material": "amorphous SiO₂/largely crystalline HfO₂ with an oxide layer of Sc, at 10.9×10¹⁴ cations/cm²", "family": "thinner and thicker dipole layers between amorphous silica and largely crystalline hafnia", "design": {"dopant": "Sc", "codopant": null, "share": 50, "cations": 12}, "added_cations_1e14_per_cm2": {"Sc": 10.88}, "method": "Learned potentials made this structure. NEP89 quenched the two films, and PET-MAD relaxed them, and then, with every mass set to 25 u, melted the middle of the stack at 5000 K, held it at 3200 K for 4.5 ps, cooled it to 1400 K in 9 ps and then to 100 K, and relaxed it. r²SCAN at 500 eV (PAW, Γ point, dipole correction) then relaxed it for up to 12 steps, towards 0.12 eV/Å. Atoms tagged 0 stayed where the potentials put them, and those tagged 2 moved as one body. The undoped stacks' and crystalline oxides' values were calculated beforehand in the DFT code, with the same PAW files. A threshold shift is the vacuum step of a blank, which is the same stack with a layer of HfO₂, less this stack's. The blank's layer has as many cations as this one. What HSE06 adds to the blank is taken from a blank with eight. No cell was tested for whether bonds still join the silica to the hafnia.", "check_against_measurements": "At this dose the method failed its check. With La, Al and Y, mean shifts from the blank were 0.37 V off, where predicting no shift gives 0.29, though the three came out in the measured order. From the stack with no layer, which wasn't the check's zero, they were 0.20 V off. The measured values were interpolated or scaled from other doses, and the other elements and quantities are unchecked at this one. Measured with Sc alone, in other stacks: −0.05 V for a whole film of its oxide, with fixed charge taken out (Adachi et al., ECS Transactions 11(4), 157, 2007).", "limits": "There is no silicon channel, gate metal or fixed charge, and the layer was put at the interface by hand. The potentials have no explicit long-range electrostatics. PET-MAD's energies favour large dipoles more than r²SCAN's do, so it probably exaggerates differences between layers. The slab's free faces can set its gap. The melt's height is fixed by an assumed volume for each oxide, which the added thickness mostly repeats.", "note": "This is one small glass. Its step scatters from glass to glass by 0.6 to 1.2 V, depending on the layer, so only the mean of many is a prediction. A state's shares are as the DFT code divides it among the atoms, and another division would give other shares.", "zero_of_the_shifts": "The blank only adds HfO₂ to HfO₂, which should shift nothing, yet its vacuum step lies 0.41 ± 0.05 V from that of the stack with no layer, for an unknown cause. So the zero of these shifts is unsure by about that much, and those from the blank were mostly more negative than the measured ones. This layer's mean shift is negative from the blank and positive from the stack with no layer, so the calculation doesn't show which way it moves a threshold.", "threshold_shift_of_all_cells_V": {"mean": -0.152, "standard_error": 0.078, "cells": 127, "mean_from_the_stack_with_no_layer": 0.263}, "r2SCAN": {"vacuum_step_hafnia_less_silica_eV": -1.097, "slab_gap_eV": 4.315, "highest_filled_state_shares": {"Si": 0.0, "O": 0.96, "Hf": 0.04, "Sc": 0.0}, "lowest_empty_state_shares": {"Si": 0.01, "O": 0.27, "Hf": 0.08, "Sc": 0.63}, "threshold_shift_V": -1.153, "largest_force_left_eV_per_angstrom": 0.107, "dopants": {"Sc": {"effective_coordination_number": 4.85, "oxygen_bond_angstrom": 2.079, "share_of_its_oxygens_on_Si": 0.28, "share_of_its_oxygens_on_Hf": 0.61}}, "Si_O_Si_bridges": 43, "oxygens_on_one_Si": 10, "O_O_bonds": 0}, "structure_from_the_learned_potentials": {"cell_angstrom": [10.5, 10.5, 30.0], "elements": "Si O O O O Si Si O O O Si O Si O O Si Si O Si Si O O O O O O O Si O O Si O O O O O O O Si O Si Si O O Si O Si O O O O Si O O O O Si O O O Si O O Si O O Si O O Si Si Si O Hf Hf O O O O O O O O Hf O Hf O O O O O Hf O Hf O Hf O O O O O Hf Hf O O Hf Hf O O O O O Hf Hf O O O O Hf Hf O O O O Hf Hf O O O O Hf Hf O O Hf Hf O Hf Hf O O O Hf O O Sc Sc O Sc Sc Sc Sc O O O O Sc O O O O O O Sc O O Sc O O Sc O O Sc Sc", "tags": "000001011011011100101010101100101100001101100101011011011110000110100100221222121111112221212121122121112212111222111122122112111222222112212211111111111111111111111111111111", "positions_angstrom": [[2.89, 8.423, 5.949], [7.888, 6.806, 6.298], [8.286, 2.009, 7.276], [9.665, 8.575, 5.801], [4.387, 8.602, 5.374], [7.401, 2.319, 11.772], [6.776, 9.222, 8.831], [4.254, 3.53, 9.836], [1.246, 4.513, 12.797], [8.072, 8.752, 7.967], [1.777, 2.938, 12.744], [0.077, 5.734, 10.714], [1.938, 3.24, 7.016], [7.528, 0.105, 9.43], [0.629, 7.894, 14.773], [9.17, 6.116, 10.031], [1.843, 8.073, 8.49], [3.144, 2.26, 6.537], [8.717, 8.866, 11.646], [1.388, 6.0, 6.491], [6.092, 2.147, 10.82], [4.971, 0.527, 5.784], [2.145, 9.608, 12.425], [1.742, 9.541, 5.592], [7.978, 5.253, 10.674], [8.966, 5.626, 8.486], [8.946, 7.66, 10.557], [7.411, 5.417, 12.153], [0.643, 9.047, 7.949], [0.4, 2.81, 6.712], [9.022, 0.794, 9.876], [2.182, 4.626, 6.254], [6.101, 6.407, 12.033], [7.278, 3.81, 12.604], [7.006, 9.18, 5.539], [5.868, 2.868, 6.228], [1.496, 6.551, 8.023], [10.315, 5.756, 6.194], [2.68, 8.346, 11.603], [6.15, 8.12, 9.824], [8.16, 8.385, 6.373], [5.288, 8.962, 15.28], [4.858, 9.595, 16.7], [10.125, 0.452, 6.322], [8.85, 5.644, 6.862], [1.999, 2.663, 11.124], [0.329, 9.528, 6.412], [2.189, 8.289, 10.038], [4.987, 1.571, 8.288], [8.653, 2.157, 10.704], [1.956, 7.022, 12.272], [9.874, 1.693, 7.293], [9.493, 10.143, 10.944], [4.325, 8.284, 11.691], [2.157, 7.042, 5.514], [8.408, 5.983, 13.275], [5.875, 7.926, 11.421], [2.557, 5.172, 10.595], [7.078, 8.911, 11.985], [5.635, 9.435, 7.704], [4.702, 1.822, 6.695], [6.578, 3.609, 8.59], [3.113, 8.473, 7.566], [1.412, 5.636, 11.629], [0.687, 1.996, 13.498], [1.97, 3.516, 8.601], [2.677, 3.666, 10.031], [10.328, 1.296, 8.778], [8.047, 4.34, 6.398], [5.516, 2.667, 9.397], [7.188, 3.207, 7.12], [5.518, 9.542, 6.091], [3.43, 2.123, 22.798], [10.429, 0.652, 24.191], [5.031, 7.295, 19.203], [6.925, 2.122, 22.803], [5.175, 4.61, 24.568], [5.18, 7.051, 24.619], [5.093, 8.704, 20.948], [5.181, 9.859, 24.564], [9.106, 8.0, 16.943], [9.298, 2.97, 16.082], [8.78, 8.644, 20.881], [3.104, 10.414, 17.155], [3.485, 8.745, 18.922], [3.724, 4.457, 20.339], [10.426, 4.65, 22.611], [10.424, 7.374, 22.806], [10.435, 9.902, 22.607], [2.136, 0.006, 15.07], [1.682, 9.857, 24.562], [3.246, 10.048, 20.488], [3.427, 4.651, 22.613], [8.884, 7.418, 18.846], [10.428, 2.125, 22.805], [10.345, 4.458, 20.455], [1.813, 8.664, 20.909], [3.428, 7.372, 22.808], [8.676, 4.61, 24.567], [8.665, 3.468, 20.976], [6.932, 7.37, 22.8], [2.161, 7.101, 15.726], [1.7, 7.517, 19.032], [5.398, 6.71, 17.373], [1.682, 1.798, 24.615], [3.43, 0.652, 24.19], [6.956, 2.349, 20.401], [8.674, 7.054, 24.626], [0.069, 3.416, 18.79], [1.339, 0.727, 20.451], [1.884, 8.658, 17.091], [3.434, 9.896, 22.608], [6.928, 5.904, 24.195], [8.676, 3.24, 23.093], [3.205, 2.682, 13.473], [6.956, 8.116, 19.153], [5.168, 3.18, 20.996], [3.192, 3.614, 18.576], [6.927, 0.654, 24.194], [8.677, 8.49, 23.091], [3.758, 1.675, 16.12], [1.675, 4.606, 24.567], [8.682, 9.863, 24.559], [5.338, 4.169, 16.554], [3.433, 3.609, 16.548], [1.677, 8.488, 23.091], [9.214, 0.277, 18.402], [3.339, 0.845, 18.918], [0.065, 6.343, 19.828], [5.176, 1.803, 24.621], [5.177, 3.242, 23.093], [5.181, 8.488, 23.092], [1.672, 7.049, 24.621], [6.928, 9.9, 22.61], [10.423, 5.902, 24.196], [6.922, 9.664, 20.543], [1.73, 3.637, 20.864], [1.678, 3.24, 23.091], [3.425, 5.902, 24.198], [0.053, 8.767, 18.987], [8.676, 1.803, 24.62], [6.929, 4.648, 22.612], [10.068, 10.262, 20.38], [1.42, 6.194, 17.41], [5.528, 5.375, 19.614], [6.667, 4.859, 17.888], [1.675, 2.137, 19.01], [8.336, 0.764, 20.766], [7.539, 10.401, 14.356], [8.518, 4.334, 14.691], [5.292, 6.019, 15.561], [3.683, 0.92, 14.215], [5.268, 10.163, 14.156], [6.806, 8.35, 15.074], [4.124, 7.782, 15.041], [1.164, 0.88, 17.396], [10.477, 4.621, 17.082], [9.836, 0.067, 15.292], [3.279, 5.382, 15.471], [7.288, 5.485, 15.641], [9.902, 5.549, 15.405], [1.416, 3.447, 16.3], [8.565, 5.534, 18.324], [0.661, 9.67, 13.816], [9.274, 8.841, 13.175], [7.174, 0.861, 15.942], [10.365, 9.678, 17.075], [3.182, 6.341, 19.846], [5.825, 0.697, 20.078], [8.884, 7.261, 14.984], [7.15, 2.917, 18.52], [7.556, 1.282, 12.958], [8.216, 1.666, 17.267], [0.555, 1.788, 15.52]]}, "structure_after_r2SCAN": {"cell_angstrom": [10.5, 10.5, 30.0], "elements": "Si O O O O Si Si O O O Si O Si O O Si Si O Si Si O O O O O O O Si O O Si O O O O O O O Si O Si Si O O Si O Si O O O O Si O O O O Si O O O Si O O Si O O Si O O Si Si Si O Hf Hf O O O O O O O O Hf O Hf O O O O O Hf O Hf O Hf O O O O O Hf Hf O O Hf Hf O O O O O Hf Hf O O O O Hf Hf O O O O Hf Hf O O O O Hf Hf O O Hf Hf O Hf Hf O O O Hf O O Sc Sc O Sc Sc Sc Sc O O O O Sc O O O O O O Sc O O Sc O O Sc O O Sc Sc", "tags": "000001011011011100101010101100101100001101100101011011011110000110100100221222121111112221212121122121112212111222111122122112111222222112212211111111111111111111111111111111", "positions_angstrom": [[2.89, 8.423, 5.949], [7.888, 6.806, 6.298], [8.286, 2.009, 7.276], [9.665, 8.575, 5.801], [4.387, 8.602, 5.374], [7.344, 2.248, 11.722], [6.776, 9.222, 8.831], [4.282, 3.621, 9.789], [1.279, 4.56, 12.781], [8.072, 8.752, 7.967], [1.798, 2.985, 12.748], [0.047, 5.747, 10.727], [1.938, 3.24, 7.016], [7.523, 0.092, 9.436], [0.507, 7.794, 14.635], [9.142, 6.086, 10.023], [1.843, 8.073, 8.49], [3.144, 2.26, 6.537], [8.651, 8.83, 11.568], [1.388, 6.0, 6.491], [6.032, 2.082, 10.776], [4.971, 0.527, 5.784], [2.238, 9.682, 12.386], [1.742, 9.541, 5.592], [7.957, 5.179, 10.608], [8.966, 5.626, 8.486], [8.874, 7.63, 10.492], [7.349, 5.337, 12.064], [0.643, 9.047, 7.949], [0.4, 2.81, 6.712], [9.026, 0.777, 9.864], [2.182, 4.626, 6.254], [6.061, 6.352, 11.945], [7.182, 3.74, 12.523], [7.006, 9.18, 5.539], [5.868, 2.868, 6.228], [1.496, 6.551, 8.023], [10.315, 5.756, 6.194], [2.694, 8.373, 11.575], [6.137, 8.065, 9.755], [8.16, 8.385, 6.373], [5.18, 8.793, 15.03], [4.802, 9.362, 16.48], [10.125, 0.452, 6.322], [8.85, 5.644, 6.862], [2.116, 2.719, 11.143], [0.329, 9.528, 6.412], [2.155, 8.314, 10.035], [4.987, 1.571, 8.288], [8.62, 2.135, 10.676], [1.916, 7.08, 12.258], [9.874, 1.693, 7.293], [9.486, 10.106, 10.924], [4.314, 8.242, 11.617], [2.157, 7.042, 5.514], [8.383, 5.879, 13.141], [5.851, 7.874, 11.343], [2.541, 5.241, 10.553], [7.017, 8.903, 11.894], [5.635, 9.435, 7.704], [4.702, 1.822, 6.695], [6.578, 3.609, 8.59], [3.113, 8.473, 7.566], [1.401, 5.675, 11.606], [0.681, 1.986, 13.357], [1.97, 3.516, 8.601], [2.706, 3.727, 10.011], [10.328, 1.296, 8.778], [8.047, 4.34, 6.398], [5.499, 2.682, 9.376], [7.188, 3.207, 7.12], [5.518, 9.542, 6.091], [3.421, 1.952, 22.499], [10.42, 0.482, 23.892], [5.008, 7.124, 18.928], [6.916, 1.952, 22.504], [5.166, 4.439, 24.269], [5.171, 6.881, 24.32], [5.086, 8.569, 20.655], [5.172, 9.689, 24.266], [9.039, 7.847, 16.738], [9.249, 2.815, 15.874], [8.774, 8.458, 20.596], [3.084, 10.233, 16.932], [3.45, 8.574, 18.668], [3.732, 4.26, 19.984], [10.417, 4.48, 22.312], [10.415, 7.203, 22.507], [10.426, 9.731, 22.308], [1.957, -0.154, 14.918], [1.673, 9.686, 24.263], [3.208, 9.864, 20.217], [3.418, 4.481, 22.314], [8.872, 7.238, 18.632], [10.418, 1.955, 22.506], [10.338, 4.268, 20.181], [1.78, 8.482, 20.64], [3.419, 7.201, 22.51], [8.666, 4.44, 24.268], [8.658, 3.302, 20.689], [6.923, 7.199, 22.501], [2.082, 6.912, 15.478], [1.689, 7.325, 18.775], [5.303, 6.542, 17.094], [1.673, 1.628, 24.316], [3.421, 0.482, 23.891], [6.96, 2.182, 20.111], [8.665, 6.884, 24.327], [0.041, 3.212, 18.531], [1.332, 0.552, 20.175], [1.878, 8.453, 16.837], [3.425, 9.726, 22.309], [6.919, 5.733, 23.896], [8.667, 3.07, 22.794], [3.164, 2.699, 13.594], [6.938, 7.899, 18.897], [5.162, 2.987, 20.694], [3.235, 3.428, 18.217], [6.918, 0.484, 23.895], [8.668, 8.319, 22.792], [3.714, 1.385, 15.842], [1.666, 4.436, 24.268], [8.673, 9.692, 24.26], [5.334, 3.989, 16.201], [3.448, 3.361, 16.128], [1.668, 8.317, 22.792], [9.162, 0.054, 18.159], [3.344, 0.68, 18.674], [0.068, 6.152, 19.577], [5.166, 1.633, 24.322], [5.168, 3.072, 22.794], [5.172, 8.318, 22.793], [1.662, 6.878, 24.322], [6.919, 9.729, 22.311], [10.414, 5.732, 23.898], [6.927, 9.504, 20.232], [1.739, 3.451, 20.552], [1.669, 3.07, 22.792], [3.416, 5.731, 23.899], [0.052, 8.58, 18.724], [8.667, 1.632, 24.321], [6.92, 4.477, 22.313], [10.065, 10.09, 20.11], [1.371, 6.013, 17.16], [5.525, 5.206, 19.316], [6.65, 4.694, 17.586], [1.694, 1.989, 18.735], [8.351, 0.597, 20.534], [7.479, 10.236, 14.213], [8.478, 4.185, 14.534], [5.227, 5.87, 15.282], [3.454, 0.668, 13.89], [5.115, 10.026, 13.946], [6.693, 8.189, 14.806], [4.024, 7.622, 14.766], [1.118, 0.688, 17.202], [10.457, 4.457, 16.88], [9.733, -0.049, 15.098], [3.237, 5.22, 15.202], [7.277, 5.397, 15.48], [9.881, 5.381, 15.198], [1.401, 3.266, 16.11], [8.563, 5.361, 18.088], [0.547, 9.534, 13.681], [9.17, 8.735, 13.089], [7.075, 0.644, 15.791], [10.357, 9.474, 16.831], [3.174, 6.153, 19.574], [5.906, 0.533, 19.654], [8.791, 7.08, 14.859], [7.165, 2.784, 18.246], [7.516, 1.204, 12.887], [8.184, 1.461, 17.045], [0.5, 1.638, 15.365]]}, "run_times": ["melt and quench of 2 cells with the learned potential PET-MAD, 64 runs (174 atoms): 2,165 to 7,647 s each on 4 vCPUs (AMD EPYC, Intel Xeon).", "r²SCAN relaxation, 128 runs (174 atoms): 92 to 1,336 s each on 16 vCPUs (AMD EPYC, Intel Xeon).", "HSE06 single point, 4 runs (174 atoms): 486 to 856 s each on 16 vCPUs (AMD EPYC, Intel Xeon)."]}